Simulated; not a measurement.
{"formula": "Sr2SiSe4", "space_group": "Ama2", "property": "Pockels effect", "method": {"name": "r²SCAN perturbation theory for χ⁽²⁾, the Raman tensors and the Born charges, and r²SCAN+rVV10 finite displacements for the vibrations at Γ, in a clamped cell at 0 K and at low optical frequency", "program": "The DFT code, with our own scripts for combining those by Veithen, Gonze and Ghosez's formula", "known_error": "In our tests on ten bulk crystals with gaps over 1.5 eV in r²SCAN, a main entry was typically 16% from the measured one and 0.6 to 1.3 times it, but three or four times off against films of AlN and GaN, and other entries were rougher."}, "notes": ["r is in Voigt's notation, with x, y and z along a, b and c. Symmetry gives the entries that aren't listed, and all change sign in the inverted crystal.", "Each largest value is over all polarisations of the light and directions of the field. The field's sense, which isn't given, is the one that makes r positive, and its parts' signs follow that.", "A field E changes the refractive index n by −n³rE/2.", "The remaining notes are on the crystal's structure and ground state.", "The gap in r²SCAN+rVV10 is typically 20 to 30% too narrow, by our tests."], "structure": {"cell": {"a": 10.167, "b": 10.503, "c": 7.4}, "sites": [["Sr", "4a", 0, 0, 0], ["Sr", "4b", 0.25, 0.1908, 0.4417], ["Si", "4b", 0.25, 0.2733, 0.9589], ["Se", "4b", 0.25, 0.0815, 0.8123], ["Se", "4b", 0.25, 0.4267, 0.7387], ["Se", "8c", 0.0653, 0.2844, 0.1328]], "relaxed_in": "r²SCAN+rVV10", "starting_structure": "a calculated one, made by putting other elements into a structure from the Materials Project or the Crystallography Open Database and relaxing it with the learned potential PET-OMat"}, "values": {"largest_r_pm_per_V": 2.57, "largest_n3r_pm_per_V": 29.3, "largest_n3r_over_the_permittivity_along_the_field_pm_per_V": 2.84, "of_the_largest_r": {"light_polarised": "at θ = 49° from z and φ = 90° from x", "field": "at θ = 48° from z and φ = 90° from x", "electrons_part_pm_per_V": 2.42, "ions_part_pm_per_V": 0.15, "clamped_permittivity_along_the_field": 10.3, "vibrations_that_give_most": [{"frequency_cm-1": 74, "part_pm_per_V": -0.44, "kinetic_energy": "51% on Se and 46% on Sr"}, {"frequency_cm-1": 142, "part_pm_per_V": 0.28, "kinetic_energy": "83% on Se and 11% on Sr"}]}, "r_pm_per_V": {"r23": 1.97, "r51": -1.93, "r42": 1.92, "r13": -1.8, "r33": 1.42}, "electrons_parts_pm_per_V": {"r23": 2.07, "r51": -1.72, "r42": 1.96, "r13": -1.75, "r33": 0.69}, "ions_parts_pm_per_V": {"r23": -0.1, "r51": -0.21, "r42": -0.04, "r13": -0.05, "r33": 0.73}, "refractive_indices_for_light_polarised": {"along a": 2.261, "along b": 2.223, "along c": 2.286}}, "ground_state": {"method": "r²SCAN+rVV10", "program": "dft", "energy_above_hull_meV_per_atom": 10, "magnetic_order": "none"}, "notes_on_the_results": {"notes": ["The electrons' response keeps r²SCAN's own gap, which is about 2.9 eV on its k-mesh, though a mesh can miss the band edges. The cell is clamped, as above its acoustic resonances, so the part that a piezoelectric strain adds is left out.", "The product n³r is largest for about the same light and field as r.", "The ratio of n³r to the clamped permittivity along the field is largest for about the same light and field as r.", "The remaining notes are on the crystal's structure and ground state.", "The crystal lies 10 meV per atom above another structure of this formula, one from our own calculations in space group P2_1."]}, "run_times": {"this_property": ["r²SCAN DFPT Raman tensors and χ⁽²⁾ with their ground state (14 atoms, 48 k-points, further k-points of its own for the field's response): 84 s on 16 vCPUs (AMD EPYC).", "r²SCAN+rVV10 finite-difference Γ-point phonons with their ground state (14 atoms, 48 k-points): 2.7 min on 16 vCPUs (AMD EPYC).", "r²SCAN DFPT permittivity and Born charges with their ground state (14 atoms, 48 k-points, further k-points of its own for the field's response): 27 s on 16 vCPUs (AMD EPYC).", "Together these used 73 vCPU-minutes."]}}